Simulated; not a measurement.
{"film": "amorphous SiBCN with 8% H", "guest": "Al", "charge": "+1", "method": "Plane-wave PAW DFT in our DFT code, at Γ, in fixed periodic cells with one added atom of the guest. Many starts were proposed by a learned potential, and r²SCAN found every structure here, with a cutoff of 330 eV, coarse grids and a held total spin. Energies are single points at those structures, with a free spin and the program's search for lower electronic states, in r²SCAN, r²SCAN+rVV10 and PBEsol at 570 eV, and in HSE06 and DD-PBE0 at 510 eV. (The cutoffs are smooth, and the program's warnings quote their upper ends, 10% higher.) Another method may prefer another site, spin or path than r²SCAN's. DD-PBE0 is PBE0 with 1/ε∞ of exact exchange, here 0.27. A full shell with a wide gap was tested for a magnetic state only in r²SCAN. There is no spin–orbit coupling, and no thermal or zero-point term. A cell's highest filled and lowest empty Kohn–Sham levels are given where they lie at the guest, shifted for its images, which can put them outside the gap.", "cells": "The film is modelled by 5 periodic cells, with no surface, which were chosen from 12 for a low energy and a wide gap. Each was built from chosen groups, with no dangling bond, by Wooten, Winer and Weaire's bond switching on our own rough springs, at a chosen 2.3 g/cm³, so its chemistry is assumed, and a deposited film has more defects. The learned potential PET-MAD-S 1.6 then relaxed each, with or without a brief anneal, and kept whichever of 20 or more local disturbances lowered it, and r²SCAN+rVV10 relaxed it to zero stress. This record uses 3 of them. Once relaxed, the first has a threefold Si, a twofold B and two threefold C, and the second a twofold N.", "check_against_measurements": "This film and charge haven't been checked. In the method's main check, which it missed, singly charged ions' barriers in SiO₂ and As₂Se₃ were about a quarter too low. Six looser comparisons were from 56% too low to 31% too high, and four disputed or doubtful measurements were missed by factors of 2 to 9.", "known_errors": "Cells' barriers scatter by a median 21% of their mean. A missed chain leaves a barrier too high, and a missed site too low. Searched twice as hard from another seed, 11 barriers under 2.8 eV moved by a mean of 7% (37% at worst). Higher ones are usually too high: 11 moved by a mean of 12% (39% at worst), mostly downwards. The RPA, at r²SCAN's structures, differed from 113 full shells' barriers by a mean of 4%, and VASP's r²SCAN from 14 barriers by 1%. In cells four times as large, 9 barriers at charge +1 moved by a mean of 1.4%, and 3 other saddles weren't found again. Real films have rarer and deeper traps, and other defects, than a few small cells do.", "film_alone": {"atoms_in_a_cell": {"Si": 28, "B": 24, "N": 54, "C": 8, "H": 10}, "density_g_per_cm3": 2.4, "r²SCAN_permittivity_at_Γ_as_a_median_of_three_cells": {"static": 6.78, "optical": 3.76}, "gap_at_Γ_eV": {"r²SCAN": 2.57, "r²SCAN+rVV10": 2.55, "PBEsol": 2.1, "HSE06": 3.32, "DD-PBE0": 4.23}, "flaws_summed_over_these_cells": {"Si with 3 bonds": 1, "Si with 5 bonds": 1, "B with 2 bonds": 1, "N with 4 bonds": 4, "C with 3 bonds": 2, "N with 2 bonds": 1, "B with 4 bonds": 2}}, "definitions": "A cell's barrier is the highest top on the lowest chain of hops found that takes the guest from its lowest site to a site at least 10 Å away, and counts from the lowest site. The search, in r²SCAN, pulled the guest from the low sites in many directions, ran elastic bands between some of them, converged the saddles that mattered, and relaxed to both sides of each. The other methods were run only at the first site and r²SCAN's one or two highest tops, so they can miss their own highest. It's that atom's own barrier, with no field and no other defect. The charge is the whole cell's, and the barrier has no correction for its images. The film's strain energy is that of its atoms as they stand, with the guest taken away, over the untouched film. Its lasting change compares the last site with the first, each emptied and relaxed. Two of the film's atoms count as bonded up to 0.33 Å over their covalent radii's sum, unless both are Si, Ge, B or P and they share two or more N, O or C neighbours. A bond is listed as broken or made only if their distance also changes by over 0.5 Å, and a metal's contacts with metals, Si or Ge aren't listed.", "methods_spread_percent_of_r²SCAN's": 9, "methods_agree_on_the_cells'_order": true, "by_cell": {"cell 1": {"search": "7 paths that a learned potential proposed, 877 pulls (359 of them drawing together atoms of the film that had lost a bond) and 18 bands met 286 sites and 71 converged saddles, in 43,661 force calls, of which the last 14,487 gained little or nothing.", "r²SCAN": {"lowest_site": {"film's_bonds_changed": {"broken": {"Si–N": 6, "Si–C": 2, "B–N": 1}, "made": {"Si–N": 3, "Si–C": 2, "Si–Si": 2, "B–N": 1, "C–N": 1}}, "neighbours_Å": "N 1.85, N 1.87, N 1.88, N 1.92", "guest's_Bader_charge_e": 2.5, "cell's_moment_μB": 0, "film's_strain_energy_eV": 2.28, "atoms_within_3.6_Å_of_the_guest_xyz": "N 1.37 -0.71 -1.03; N 0.69 0.93 1.47; N -1.86 0.23 0.16; N -0.52 -1.85 0.00; B 0.58 -1.90 -1.11; B -0.62 1.23 2.18; Si -2.19 -1.33 -0.45; H 0.37 2.86 0.41; Si 0.70 -0.42 2.81; H 2.84 -0.35 0.64; N -0.94 -0.05 2.79; B 2.10 1.43 1.54; Si -0.11 -2.90 1.38; Si -2.97 1.22 -0.62; N 3.07 0.42 1.26; N 1.00 -2.08 2.48; N -2.39 1.07 -2.23; Si 2.95 -0.76 -1.77"}, "highest_top": {"distance_from_the_lowest_site_Å": 7.7, "film's_bonds_changed_since_then": {"broken": {"Si–N": 1, "B–C": 1, "N–H": 1}, "made": {"Si–N": 1, "B–N": 2, "N–H": 1}}, "neighbours_Å": "N 1.89, N 1.89, N 1.94, N 1.97", "guest's_Bader_charge_e": 2.43, "cell's_moment_μB": 0, "lowest_empty_level": {"over_the_film's_valence_edge_eV": 1.85, "share_on_the_guest": 0.4}, "film's_strain_energy_eV": 3.91, "atoms_within_3.6_Å_of_the_guest_xyz": "N 1.60 -0.13 -0.99; N -1.73 0.38 0.65; N -0.27 1.70 -0.88; N -0.79 -1.30 -1.25; B -1.42 1.75 -0.04; Si -2.23 -1.13 -0.18; Si 0.63 -0.92 -2.35; Si 1.64 1.77 -1.18; B -1.62 0.50 2.24; N -0.79 -0.54 2.74; Si 3.03 -0.46 0.01; H -0.11 -0.26 3.45; N 3.14 0.64 1.35; N -2.26 -2.74 0.49; N 0.18 0.14 -3.58"}, "hops": [{"top_eV": 3.73, "neighbours_at_the_top_Å": "N 1.83, N 1.85, B 2.15", "next_site_eV": 1.13, "neighbours_there_Å": "N 1.78, N 1.83, N 1.86", "guest_moves_Å": 3.6, "film's_largest_move_Å": 0.8, "lesser_sites_passed": 1}, {"top_eV": 3.59, "top_is": "the highest point of a pull or a band, as no saddle converged", "neighbours_at_the_top_Å": "N 1.75, N 1.92, B 2.45, C 2.48", "next_site_eV": 2.39, "neighbours_there_Å": "N 1.76, N 2.02, N 2.05, C 2.28", "guest_moves_Å": 2.5, "film's_largest_move_Å": 2.4, "lesser_sites_passed": 1}, {"top_eV": 3.52, "neighbours_at_the_top_Å": "N 1.75, N 2.02, N 2.47, B 2.64", "next_site_eV": 2.79, "neighbours_there_Å": "N 1.81, N 1.94, N 1.98, N 2.02, N 2.10", "guest_moves_Å": 3.1, "film's_largest_move_Å": 1.5, "lesser_sites_passed": 1}, {"top_eV": 3.32, "top_is": "the highest point of a pull or a band, as no saddle converged", "neighbours_at_the_top_Å": "N 1.77, N 1.98, N 1.99, N 2.43", "next_site_eV": 2.25, "neighbours_there_Å": "N 1.82, N 1.92, N 1.97, N 2.00, N 2.10", "guest_moves_Å": 0.2, "film's_largest_move_Å": 1.5}, {"top_eV": 4.57, "neighbours_at_the_top_Å": "N 1.89, N 1.89, N 1.94, N 1.97", "next_site_eV": 3.7, "neighbours_there_Å": "N 1.82, N 1.84, N 1.85, N 1.89", "guest_moves_Å": 0.4, "film's_largest_move_Å": 1.9}, {"top_eV": 4.26, "neighbours_at_the_top_Å": "N 1.72, N 1.76, N 1.83, N 2.41, N 2.42", "next_site_eV": 1.84, "neighbours_there_Å": "N 1.74, N 1.83, N 1.85, N 1.99", "guest_moves_Å": 3.3, "film's_largest_move_Å": 1.0, "lesser_sites_passed": 3}], "film's_bonds_changed_at_the_end": {"broken": {"N–H": 1}, "made": {"Si–N": 1, "N–H": 1}}, "lasting_change_in_the_film_eV": -1.21}}, "cell 2": {"search": "3 paths that a learned potential proposed, 1103 pulls (448 of them drawing together atoms of the film that had lost a bond) and 15 bands met 389 sites and 75 converged saddles, in 49,463 force calls, of which the last 14,652 gained little or nothing.", "r²SCAN": {"lowest_site": {"film's_bonds_changed": {"broken": {"Si–N": 6, "Si–C": 1, "B–N": 2, "B–C": 1, "N–H": 1}, "made": {"Si–N": 5, "Si–B": 1, "B–C": 1, "B–N": 2, "N–H": 1}}, "neighbours_Å": "N 1.83, N 1.91, N 1.92, N 2.11", "guest's_Bader_charge_e": 2.5, "cell's_moment_μB": 0, "film's_strain_energy_eV": 2.51, "atoms_within_3.6_Å_of_the_guest_xyz": "N -1.17 -0.19 -1.39; N 1.64 0.30 -0.94; N -0.11 -1.63 1.00; N -0.05 2.11 -0.10; N -1.72 0.10 1.90; B -1.35 -1.49 -1.82; Si 1.50 2.01 -1.16; B -1.37 -1.48 1.91; B 1.10 -2.21 1.52; B 2.28 -0.65 -1.75; Si -2.44 0.93 -1.69; H -0.35 0.24 -3.17; N 1.97 -2.10 -1.49; B -1.04 3.09 -0.79; Si -3.23 -0.19 1.13; B 0.77 -2.85 -1.78; Si -0.20 3.27 1.24; N -2.79 -1.86 1.12; N 1.73 -1.55 2.72; N -0.39 -2.39 -2.65"}, "highest_top": {"distance_from_the_lowest_site_Å": 5.6, "film's_bonds_changed_since_then": {"broken": {"Si–N": 1, "N–H": 2}, "made": {"B–N": 1, "N–H": 2}}, "neighbours_Å": "N 1.76, N 1.92, C 2.10, Si 2.40, N 2.46", "guest's_Bader_charge_e": 2.45, "cell's_moment_μB": 0, "film's_strain_energy_eV": 2.27, "atoms_within_3.6_Å_of_the_guest_xyz": "N 1.49 0.36 0.88; N -0.44 1.38 -1.25; C 0.08 -2.08 0.24; Si -2.06 -1.23 -0.02; Si 1.84 -1.31 0.90; N -2.03 -0.25 1.37; B -1.84 1.00 -1.46; N -2.14 -0.42 -1.52; Si 2.26 1.50 -0.15; N 2.18 0.75 -1.76; N 0.93 -1.78 -2.16; B -1.74 1.20 2.05; Si -0.40 2.96 -0.31; B 0.36 -2.75 -1.21; Si 0.78 1.26 -2.65; N 1.27 2.94 0.15; C -1.67 2.57 1.02; Si 2.49 -1.02 -1.84; N 2.94 -1.70 -0.31; Si -0.22 -2.83 1.97; B 0.82 -0.97 3.29"}, "hops": [{"top_eV": 2.6, "neighbours_at_the_top_Å": "N 1.72, N 1.76, N 1.90, N 2.41", "next_site_eV": 1.87, "neighbours_there_Å": "N 1.81, N 1.85, N 1.95, N 2.15, N 2.23", "guest_moves_Å": 2.5, "film's_largest_move_Å": 1.5, "lesser_sites_passed": 1}, {"top_eV": 4.08, "neighbours_at_the_top_Å": "N 1.90, N 1.90, N 1.91, N 2.02, N 2.26", "next_site_eV": 1.54, "neighbours_there_Å": "N 1.79, N 1.85, N 1.90, N 2.01", "guest_moves_Å": 0.2, "film's_largest_move_Å": 3.7, "lesser_sites_passed": 1}, {"top_eV": 3.5, "neighbours_at_the_top_Å": "N 1.74, C 2.08, N 2.12, N 2.17, Si 2.28, Si 2.49, B 2.58", "next_site_eV": 2.98, "neighbours_there_Å": "N 1.77, C 2.06, N 2.07, C 2.12, B 2.17, Si 2.36", "guest_moves_Å": 2.5, "film's_largest_move_Å": 0.7, "lesser_sites_passed": 1}, {"neighbours_at_the_top_Å": "N 1.76, N 1.92, C 2.10, Si 2.40, N 2.46", "next_site_eV": 3.7, "neighbours_there_Å": "N 1.90, N 1.93, N 1.97, N 2.11, N 2.31, C 2.37", "guest_moves_Å": 3.2, "film's_largest_move_Å": 0.5}, {"top_eV": 4.79, "neighbours_at_the_top_Å": "N 1.75, N 1.85, N 1.88, N 2.50", "next_site_eV": 2.94, "neighbours_there_Å": "N 1.83, N 1.88, N 1.92, N 2.02", "guest_moves_Å": 3.7, "film's_largest_move_Å": 1.8, "lesser_sites_passed": 2}, {"top_eV": 4.65, "neighbours_at_the_top_Å": "N 1.86, N 1.95, N 2.10", "next_site_eV": 3.65, "neighbours_there_Å": "N 1.88, N 1.88, N 1.99", "guest_moves_Å": 2.6, "film's_largest_move_Å": 1.8, "lesser_sites_passed": 2}], "film's_bonds_changed_at_the_end": {"broken": {"Si–N": 1, "N–H": 2}, "made": {"Si–N": 1, "B–N": 1, "N–H": 2}}, "lasting_change_in_the_film_eV": 1.07}}, "cell 3": {"search": "19 paths that a learned potential proposed, 1425 pulls (446 of them drawing together atoms of the film that had lost a bond) and 31 bands met 377 sites and 140 converged saddles, in 54,548 force calls, of which the last 4,205 gained little or nothing. It had gone on from a lower site that was found after it first ended.", "r²SCAN": {"lowest_site": {"film's_bonds_changed": {"broken": {"Si–N": 3, "B–C": 2}, "made": {"Si–N": 2, "Si–B": 1, "B–N": 2, "B–C": 1}}, "neighbours_Å": "N 1.89, N 1.92, C 2.02, B 2.32, N 2.47", "guest's_Bader_charge_e": 2.4, "cell's_moment_μB": 0, "film's_strain_energy_eV": 1.62, "atoms_within_3.6_Å_of_the_guest_xyz": "N 0.50 -1.71 -0.62; N -0.84 0.14 -1.73; C 1.39 0.65 1.31; B 1.05 2.00 0.52; B -0.31 -1.41 -1.93; N -0.40 2.36 0.63; Si 2.31 -1.69 -0.99; B -0.24 0.74 -3.00; Si -0.06 -3.08 0.45; Si 0.74 0.12 3.02; B 2.73 1.21 -0.91; N -1.55 -2.45 1.30; Si -1.44 2.04 1.98; C 2.63 -0.07 -1.85; C 1.87 2.51 -0.82; B 0.84 2.47 -1.99; N -2.80 0.96 1.43; Si -2.60 0.52 -2.01; N -2.69 1.82 -0.85; Si 3.18 -0.09 1.14; Si -1.45 3.01 -0.64; N 0.92 1.49 -3.02; N 3.04 -1.72 0.54; N 0.61 -1.21 -3.27"}, "highest_top": {"distance_from_the_lowest_site_Å": 9.3, "film's_bonds_changed_since_then": {"broken": {"Si–N": 1, "B–N": 2}}, "neighbours_Å": "N 1.80, N 1.97, N 2.05, N 2.38", "guest's_Bader_charge_e": 2.45, "cell's_moment_μB": 0, "film's_strain_energy_eV": 5.15, "atoms_within_3.6_Å_of_the_guest_xyz": "N -1.78 -0.19 -0.20; N 0.19 1.95 -0.22; N 0.07 -1.06 1.76; H -2.06 -1.16 -0.08; N 2.30 0.47 0.38; H -0.80 -1.61 1.73; Si 1.57 1.93 0.95; B -0.55 2.45 0.94; N -0.09 0.73 -2.71; C 0.12 1.86 2.20; Si 0.42 2.15 -1.95; Si -0.35 0.25 3.05; B -3.03 0.50 -0.37; Si 2.87 0.46 -1.37; Si 1.44 -2.24 1.80; N 1.98 -2.64 0.25; N 2.54 -1.15 -2.03; N 2.17 1.91 -2.04"}, "hops": [{"top_eV": 2.01, "neighbours_at_the_top_Å": "N 1.90, N 1.99, N 2.28, N 2.35, Si 2.58", "next_site_eV": 0.23, "neighbours_there_Å": "N 1.82, N 1.87, N 1.92, N 2.02", "guest_moves_Å": 4.9, "film's_largest_move_Å": 1.3, "lesser_sites_passed": 2}, {"top_eV": 1.93, "neighbours_at_the_top_Å": "N 1.83, H 1.86, N 1.88, C 2.03, N 2.13, B 2.29", "next_site_eV": 0.08, "neighbours_there_Å": "N 1.91, N 1.95, N 1.96, C 2.14, N 2.18, B 2.37", "guest_moves_Å": 1.8, "film's_largest_move_Å": 2.1, "lesser_sites_passed": 4}, {"top_eV": 1.55, "neighbours_at_the_top_Å": "N 1.87, N 1.90, N 1.97, C 2.04, N 2.11", "next_site_eV": 0.06, "neighbours_there_Å": "N 1.95, N 1.95, N 1.99, N 2.20, N 2.25, C 2.42, B 2.44", "guest_moves_Å": 0.4, "film's_largest_move_Å": 0.7, "lesser_sites_passed": 7}, {"top_eV": 2.38, "top_is": "the highest point of a pull or a band, as no saddle converged", "neighbours_at_the_top_Å": "N 1.78, C 1.92, N 2.03, N 2.20, N 2.50", "next_site_eV": 1.57, "neighbours_there_Å": "N 1.79, N 1.92, C 1.97, N 2.05", "guest_moves_Å": 3.8, "film's_largest_move_Å": 2.4, "lesser_sites_passed": 8}, {"top_eV": 2.38, "neighbours_at_the_top_Å": "N 1.81, N 1.84, N 2.09, C 2.27, N 2.45, Si 2.52", "next_site_eV": 1.69, "neighbours_there_Å": "N 1.81, N 1.96, N 2.01, N 2.29, C 2.41", "guest_moves_Å": 1.9, "film's_largest_move_Å": 2.3, "lesser_sites_passed": 2}, {"top_eV": 2.44, "neighbours_at_the_top_Å": "N 1.80, N 1.97, N 2.05, N 2.38", "next_site_eV": 1.66, "neighbours_there_Å": "N 1.74, N 1.80, N 1.93", "guest_moves_Å": 1.3, "film's_largest_move_Å": 0.9}], "film's_bonds_changed_at_the_end": {"broken": {"Si–N": 1, "B–N": 2}}, "lasting_change_in_the_film_eV": 0.21}}}, "doubts": ["Some of these results are doubtful; see the notes after them."], "notes_on_the_results": {"doubts": ["At the lowest site in cell 1, the guest binds to or undoes a flaw of the cell's own (C with 3 bonds, N with 4 bonds, Si with 3 bonds, Si with 5 bonds), which may hold some of the charge, and may be rarer in a real film.", "In the single step over the highest top in cell 1, one of the film's atoms moves 1.9 Å, and the guest only 0.4 Å. That may be what frees the guest, or a lower chain may avoid it.", "At the lowest site in cell 2, the guest binds to or undoes a flaw of the cell's own (N with 2 bonds), which may hold some of the charge, and may be rarer in a real film.", "In cell 2 the guest leaves the film damaged, so a lower way probably exists, which may be a collective one.", "At the lowest site in cell 3, the guest binds to or undoes a flaw of the cell's own (N with 4 bonds), which may hold some of the charge, and may be rarer in a real film."]}, "run_times": ["further relaxations at one charge, in r²SCAN at the searches' cutoff, in our DFT code, 3 runs (125 atoms): 550 to 940 s each on 8 vCPUs (AMD EPYC).", "a stretch of the search for hops, in r²SCAN at the searches' cutoff, in our DFT code, 18 runs (125 atoms): 4,955 to 7,502 s each on 8 vCPUs (AMD EPYC, Intel Xeon).", "searches for saddles and their ends with a learned potential, and not DFT, 8 runs (125 atoms): 259 to 862 s each on one shared H100.", "saddles from proposed paths, in r²SCAN at the searches' cutoff, in our DFT code, 3 runs (125 atoms): 2,029 to 5,972 s each on 8 vCPUs (AMD EPYC).", "a stretch of the search for hops, in r²SCAN at the searches' cutoff, in our DFT code, 6 runs (125 atoms): 320 to 3,100 s each on one H100.", "bands that could complete a lower chain, in r²SCAN at the searches' cutoff, in our DFT code, 3 runs (125 atoms): 22 to 77 s each on one H100.", "single points in r²SCAN, with the search for lower states, in our DFT code, 13 runs (124 to 125 atoms): 182 to 1,232 s each on 8 vCPUs (AMD EPYC 9755).", "single points in r²SCAN, then r²SCAN+rVV10, then PBEsol, with the search for lower states, in our DFT code, 7 runs (125 atoms): 68 to 309 s each on 8 vCPUs (AMD EPYC 9755, Intel Xeon).", "single points in HSE06, then DD-PBE0, with the search for lower states, in our DFT code, 6 runs (125 atoms): 14 to 32 s each on one H100.", "relaxations of the film with the guest taken out, in r²SCAN at the searches' cutoff, in our DFT code, 4 runs (124 atoms): 356 to 620 s each on 4 vCPUs (AMD EPYC 9755).", "single point with r²SCAN, then the RPA, in our DFT code, 2 runs (125 atoms): 36 to 41 s each on one H100.", "a stretch of the search for hops, in r²SCAN at the searches' cutoff, in our DFT code, 3 runs (125 atoms): 1,368 to 7,380 s each on 16 vCPUs (AMD EPYC, Intel Xeon).", "single points in HSE06, then DD-PBE0, with the search for lower states, in our DFT code (125 atoms): 143 s on 16 vCPUs (AMD EPYC).", "saddles from proposed paths, in r²SCAN at the searches' cutoff, in our DFT code (125 atoms): 187 s on one H100."]}